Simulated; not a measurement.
{"formula": "FePd9Ag2", "space_group": "P4/mmm", "property": "Bader charges", "method": {"name": "r²SCAN, with Bader's analysis of the density", "program": "our DFT code", "known_error": "In our tests on over 100 crystals, our DFT code's and VASP's mean charges of an element differed by 0.01 e in the median, and by about 0.3 e at most, in perchlorates, where our DFT code's match a calculation with all the electrons."}, "notes": ["Sites are numbered by element in the order of the structure's list, and are given only where an element's atoms differ by 0.05 e or more.", "A Bader charge is not an oxidation state: in a salt it's usually smaller, and in an alloy it also counts how the atoms share the space.", "Our own script averages the atoms' charges, and gives any maximum of the density on a bond between two like atoms of a non-metal or metalloid to those atoms.", "Electrons between the atoms, as in an electride, count as an atom's unless the density has a maximum there.", "The remaining notes are on the crystal's structure and ground state.", "r²SCAN puts the magnetic metals Cr, Fe and Co too low in energy beside many of their compounds, so one that has been made can seem unstable, most of all where that element is among its competing phases.", "r²SCAN can give a metal moments that are too large, or that the real one lacks, and can choose the wrong order."], "structure": {"cell": {"a": 3.938, "c": 11.683}, "sites": [["Fe", "1a", 0, 0, 0], ["Pd", "1c", 0.5, 0.5, 0], ["Pd", "2e", 0, 0.5, 0.5], ["Pd", "2h", 0.5, 0.5, 0.3284], ["Pd", "4i", 0, 0.5, 0.1572], ["Ag", "2g", 0, 0, 0.33]], "relaxed_in": "r²SCAN", "starting_structure": "a calculated one from the Alexandria database"}, "values": {"mean_charges_e": {"Fe": 0.88, "Pd": -0.13, "Ag": 0.15}, "charges_of_unlike_sites_e": {"Pd1": -0.2, "Pd2": -0.06, "Pd3": -0.08, "Pd4": -0.17}, "mean_basin_volumes_Å3": {"Fe": 10.6, "Pd": 15.6, "Ag": 14.9}}, "ground_state": {"method": "r²SCAN", "program": "our DFT code", "energy_above_hull_meV_per_atom": 24, "magnetic_order": "ferromagnetic"}, "run_times": {"this_property": ["Our DFT code, r²SCAN single point with Bader charges (12 atoms, 648 k-points, spin-polarised): 39 s on 16 vCPUs (AMD EPYC)."]}}